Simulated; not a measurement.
{"formula": "LaLuO3", "space_group": "R-3", "property": "Seebeck coefficient against doping and temperature", "of": {"carriers": "electrons"}, "method": {"name": "Boltzmann equation at a constant relaxation time, on r²SCAN's bands with spin–orbit coupling", "program": "The DFT code and BoltzTraP2 26.3.1", "known_error": "In our only tests with gaps over 1 eV in r²SCAN, on three oxides and TiCoSb, whose gaps reach 2.2 eV, it fell short of all 14 measured coefficients, typically by a third."}, "notes": ["BoltzTraP2 interpolated the bands from 141 k-points that symmetry leaves distinct, and misses further points near the edges by about 2 meV.", "Each mass is that of one parabolic band with as many electrons and the same conductivity or Seebeck coefficient.", "The values without an axis are for grains of all orientations side by side.", "While one sign of carrier conducts, the coefficient depends on how the relaxation time changes with energy, and not on its length. The second set of values has scattering in proportion to the density of states, which in doped crystals missed measurements by more, nearly always falling short, and sometimes had the wrong sign.", "Doping only moves the Fermi level in the static crystal's bands, which is crude at 10²¹ per cm³. Phonon drag and polarons are left out, and whether the crystal can be so doped or so heated isn't calculated.", "The remaining notes are on the crystal's structure and ground state.", "The gap in r²SCAN is typically 20 to 30% too narrow, by our tests."], "caution": "Some of these results are doubtful; see the notes after them.", "structure": {"cell": {"a": 5.89, "c": 15.474}, "sites": [["La", "6c", 0, 0, 0.1321], ["Lu", "6c", 0, 0, 0.3516], ["O", "18f", 0.0273, 0.3038, 0.2538]], "relaxed_in": "r²SCAN", "starting_structure": "a calculated one from the Open Quantum Materials Database"}, "values": {"net_doping_per_cm3": [1e+18, 1e+19, 1e+20, 1e+21], "seebeck_coefficient_microvolt_per_K": {"300 K": [-445, -252, -98, -74], "600 K": [-584, -389, -215, -116], "900 K": [-693, -495, -306, -154]}, "seebeck_coefficient_with_scattering_by_density_of_states_microvolt_per_K": {"300 K": [-384, -195, -43, 73], "600 K": [-496, -300, -119, 22], "900 K": [-586, -388, -196, -28]}, "seebeck_coefficient_by_axis_microvolt_per_K": {"a": {"300 K": [-439, -246, -88, -79], "600 K": [-574, -378, -205, -121], "900 K": [-690, -493, -304, -162]}, "c": {"300 K": [-451, -258, -107, -70], "600 K": [-593, -398, -222, -114], "900 K": [-695, -497, -307, -149]}}, "conductivity_over_relaxation_time_1e18_per_ohm_m_s": {"300 K": [0.04, 0.4, 3.4, 13], "600 K": [0.025, 0.24, 2.1, 10], "900 K": [0.013, 0.13, 1.2, 8.2]}, "conductivity_over_relaxation_time_by_axis_1e18_per_ohm_m_s": {"a": {"300 K": [0.029, 0.28, 2.2, 7.1], "600 K": [0.016, 0.16, 1.3, 6.2], "900 K": [0.0083, 0.083, 0.76, 5.0]}, "c": {"300 K": [0.063, 0.63, 5.7, 25], "600 K": [0.042, 0.41, 3.6, 19], "900 K": [0.023, 0.23, 2.1, 14]}}, "fermi_level_above_the_conduction_band_bottom_eV": {"300 K": [-0.07, 0.0, 0.1, 0.23], "600 K": [-0.22, -0.1, 0.03, 0.19], "900 K": [-0.42, -0.25, -0.06, 0.13]}, "conductivity_mass_in_electron_masses": {"300 K": [0.7, 0.71, 0.83, 2.1], "600 K": [1.1, 1.2, 1.4, 2.7], "900 K": [2.1, 2.2, 2.3, 3.5]}, "seebeck_mass_in_electron_masses": {"300 K": [0.69, 0.69, 0.76, 2.5], "600 K": [1.0, 1.0, 1.2, 2.2], "900 K": [1.6, 1.6, 1.7, 2.1]}, "highest_power_factor_over_relaxation_time_1e10_W_per_m_K2_s": {"300 K": 7.2, "600 K": 14, "900 K": 19}, "doping_at_that_power_factor_per_cm3": {"300 K": 1e+21, "600 K": 1e+21, "900 K": 1e+21}, "seebeck_coefficient_at_that_power_factor_microvolt_per_K": {"300 K": -74, "600 K": -116, "900 K": -156}, "with_a_coefficient_of_at_least_100_microvolt_per_K": {"highest_power_factor_over_relaxation_time_1e10_W_per_m_K2_s": {"300 K": 3.4}, "doping_at_that_power_factor_per_cm3": {"300 K": 5e+19}, "seebeck_coefficient_at_that_power_factor_microvolt_per_K": {"300 K": -135}}, "gap_of_these_bands_eV": 4.22}, "ground_state": {"method": "r²SCAN", "program": "dft", "energy_above_hull_meV_per_atom": 74, "magnetic_order": "none"}, "notes_on_the_results": {"notes": ["The bands have a gap of 4.22 eV, against a gap of 4.31 eV without spin–orbit coupling. r²SCAN puts empty f bands too low and filled ones too high, so these results would be unreliable if the narrow f bands of La lay near a band edge, which this calculation doesn't tell.", "Within 0.3 eV of their bottom, the conduction bands have minima at Γ (one valley) and at a point near k = (0.35, 0.23, 0.44) (6 valleys, 0.25 eV higher). Here k is in the reciprocal axes of the conventional cell. Valleys with a barrier of under 15 meV between them count as one.", "The highest power factor is sought among the dopings of 10¹⁷ to 10²¹ per cm³ that give the coefficient the carriers' own sign, and leave the Fermi level within 0.5 eV of the gap. At 300 and 600 K it is still rising at one of those limits. At 300 K its coefficient is under 100 μV/K in size, so the carriers' own conduction of heat would leave a poor thermoelectric.", "The remaining notes are on the crystal's structure and ground state.", "The crystal lies 74 meV per atom above another structure of this formula, one from the Materials Project in space group Pnma."]}, "run_times": {"this_property": ["r²SCAN+SOC single point with band energies, 3 runs (10 atoms, 4×4×4 k-mesh): from 5 s (bands at 15 k-points) to 21 s (bands at 110 k-points) on 16 vCPUs, summing to 39 s.", "BoltzTraP2, band interpolation and Boltzmann transport (10 atoms, 21 bands, 141 irreducible k-points): 10 s on 4 vCPUs (AMD EPYC).", "BoltzTraP2, band interpolation and search for valleys (10 atoms, 21 bands, 141 irreducible k-points): 4 s on 4 vCPUs (AMD EPYC).", "Together these used 11 vCPU-minutes."]}}